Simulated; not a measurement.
{"material": "amorphous Ge₀.₉Ca₀.₁O₁.₉ on Si₃Ge", "family": "amorphous insulators on silicon, germanium and other cubic channels", "design": {"channel": "Si3Ge", "host": "Ge", "guest": "Ca", "share": 0.1, "nitrogen": 0}, "what": "one periodic stack of amorphous Ge₀.₉Ca₀.₁O₁.₉ and Si₃Ge(001), with two interfaces", "formula": "Ca4Ge64O100Si64", "method": "A stack is periodic, with two abrupt interfaces on Si₃Ge(001), and has no native oxide, interlayer, hydrogen or fixed charge. The insulator has just enough extra anions to take the electrons of the faces' cut bonds. The channel is an unstrained, ordered cell of eight atoms, and not a random alloy. The insulator was melted and quenched between the faces by the learned potential PET-MAD, with every mass set to 25 u, under restraints that keep the channel whole, its back bonds free of anions, the anions apart and the film unpolarised. Then r²SCAN relaxed it for up to about eight steps at one k-point, with the channel's inner planes held, and lined up the two sides by the potentials at their atoms. The insulator's edges are medians over 6 cells of the glass alone, which PET-MAD quenched and r²SCAN relaxed. They are from PBE0 with 1/ε∞ of exact exchange, in one snapshot of PET-MAD's zero-point and 300 K vibrations. The channel's edges are HSE06's at r²SCAN's lattice, with the valence edge raised as spin–orbit coupling raises r²SCAN's. The code is our DFT code, but for the channel's lattice and spin–orbit shift and the glass's ε∞, which are VASP's.", "check_against_measurements": {"summary": "This method failed its check, against internal photoemission from one group on 12 channels and photoemission from seven groups on silicon. Between channels, a change in the insulator's conduction edge over the channel's valence edge was 0.68 eV off (root mean square), where 0.5 was allowed and predicting no change gives 0.70. A change of insulator was 0.69 eV off for electrons, against 0.64, and 0.87 for holes, against 0.92. Without silica, both were about twice as far off as predicting no change. Against internal photoemission, the conduction edges of insulators other than silica lay 0.5 eV too low on silicon, on average, and 0.5 eV too high on germanium. Barriers for holes were 0.7 eV too high on average, and Al₂O₃'s and HfO₂'s on silicon 0.9 to 2.3 eV too high. Nine of the alloy channels weren't compared, SiGe among them. The channel's gap, which the barrier for electrons subtracts, is unchecked, as are the density, the permittivity and the bonds.", "properties": {}}, "caveats": ["The potential feels no long-range field, and it sets where the ions near the interface end up, and so the interface's dipole. Melting eight pairs again in r²SCAN moved their mean barriers by up to 0.7 eV, and the standard errors leave that out.", "A stack has a gap if r²SCAN gives it over 0.3 eV at its one k-point. The others are averaged in, and the mean is unsound if they are the majority.", "By our own rule, a cell is partly crystallised if its cations' strongest Bragg peak is over half a perfect crystal's. Glassy ones have 0.15 to 0.4 of it, and some lie between.", "The hybrid's gaps of these glasses can miss those of real films by about 2 eV either way. Silica's is 9.9 eV against a measured 8.9 (Afanas'ev and Stesmans, 2000)."], "this_stack": {"electron_barrier_ev": null, "hole_barrier_ev": null, "r2scan_gap_at_one_k_point_ev": 0.076}, "mean_of_all_stacks": {"electron_barrier_ev": null, "hole_barrier_ev": null, "percent_with_a_gap": 30.0}, "partly_crystallised": false, "strongest_bragg_peak_of_the_cations": 0.175, "mean_atom_of_the_channel_faces": {"bonds_to_insulator_anions": 2.188, "bonds_to_insulator_cations": 0.0, "bonds_along_the_face": 0.0, "share_with_under_four_bonds": 0.0}, "largest_force_left_ev_angstrom": 0.035, "quench_ps": 14.4, "structure_from_learned_potential": {"lattice_angstrom": [[10.99, 0.0, 0.0], [0.0, 10.99, 0.0], [0.0, 0.0, 34.397]], "sites_fractional": [["Si", 0.0256, 0.0324, 0.4019], ["Si", 0.2412, 0.2255, 0.4002], ["Si", 0.0311, 0.5291, 0.3992], ["Si", 0.234, 0.7396, 0.3983], ["Si", 0.5238, 0.0178, 0.4014], ["Si", 0.7284, 0.2246, 0.4049], ["Si", 0.5218, 0.5957, 0.4181], ["Si", 0.755, 0.7275, 0.401], ["Ge", 0.1303, 0.3728, 0.3626], ["Si", 0.381, 0.1211, 0.3602], ["Ge", 0.1215, 0.8813, 0.3607], ["Si", 0.3905, 0.635, 0.363], ["Ge", 0.6357, 0.3585, 0.358], ["Si", 0.8774, 0.1337, 0.362], ["Ge", 0.6316, 0.8696, 0.3634], ["Si", 0.889, 0.6286, 0.3582], ["Si", 0.0008, 0.2542, 0.3205], ["Ge", 0.2532, 0.0001, 0.3196], ["Si", 0.003, 0.7556, 0.3186], ["Ge", 0.2593, 0.5019, 0.3221], ["Si", 0.497, 0.2485, 0.3191], ["Ge", 0.7552, 0.001, 0.3214], ["Si", 0.5042, 0.7548, 0.3201], ["Ge", 0.7544, 0.5029, 0.3201], ["Si", 0.1236, 0.1264, 0.2796], ["Si", 0.3764, 0.3736, 0.2796], ["Si", 0.1236, 0.6264, 0.2796], ["Si", 0.3764, 0.8736, 0.2796], ["Si", 0.6236, 0.1264, 0.2796], ["Si", 0.8764, 0.3736, 0.2796], ["Si", 0.6236, 0.6264, 0.2796], ["Si", 0.8764, 0.8736, 0.2796], ["Si", 0.9986, 0.0014, 0.2405], ["Si", 0.2514, 0.2486, 0.2405], ["Si", 0.9986, 0.5014, 0.2405], ["Si", 0.2514, 0.7486, 0.2405], ["Si", 0.4986, 0.0014, 0.2405], ["Si", 0.7514, 0.2486, 0.2405], ["Si", 0.4986, 0.5014, 0.2405], ["Si", 0.7514, 0.7486, 0.2405], ["Ge", 0.1236, 0.3736, 0.2006], ["Si", 0.3764, 0.1264, 0.2006], ["Ge", 0.1236, 0.8736, 0.2006], ["Si", 0.3764, 0.6264, 0.2006], ["Ge", 0.6236, 0.3736, 0.2006], ["Si", 0.8764, 0.1264, 0.2006], ["Ge", 0.6236, 0.8736, 0.2006], ["Si", 0.8764, 0.6264, 0.2006], ["Si", 0.9986, 0.2486, 0.1598], ["Ge", 0.2514, 0.0014, 0.1598], ["Si", 0.9986, 0.7486, 0.1598], ["Ge", 0.2514, 0.5014, 0.1598], ["Si", 0.4986, 0.2486, 0.1598], ["Ge", 0.7514, 0.0014, 0.1598], ["Si", 0.4986, 0.7486, 0.1598], ["Ge", 0.7514, 0.5014, 0.1598], ["Si", 0.1236, 0.1264, 0.1198], ["Si", 0.3764, 0.3736, 0.1198], ["Si", 0.1236, 0.6264, 0.1198], ["Si", 0.3764, 0.8736, 0.1198], ["Si", 0.6236, 0.1264, 0.1198], ["Si", 0.8764, 0.3736, 0.1198], ["Si", 0.6236, 0.6264, 0.1198], ["Si", 0.8764, 0.8736, 0.1198], ["Si", 0.9994, 0.0031, 0.0801], ["Si", 0.2507, 0.2466, 0.08], ["Si", 0.0042, 0.5021, 0.0783], ["Si", 0.2496, 0.7498, 0.0797], ["Si", 0.5002, 0.0, 0.0799], ["Si", 0.7469, 0.2553, 0.0813], ["Si", 0.5007, 0.5022, 0.081], ["Si", 0.752, 0.749, 0.0797], ["Ge", 0.1273, 0.3646, 0.0373], ["Si", 0.3812, 0.1304, 0.0395], ["Ge", 0.1293, 0.8821, 0.0385], ["Si", 0.3834, 0.6294, 0.042], ["Ge", 0.615, 0.3736, 0.0387], ["Si", 0.8824, 0.1415, 0.0441], ["Ge", 0.6239, 0.8712, 0.0391], ["Si", 0.8842, 0.6381, 0.0387], ["Si", 0.9849, 0.2649, 0.9905], ["Ge", 0.2908, 0.9798, 0.9951], ["Si", 0.0026, 0.7743, 0.9954], ["Ge", 0.2938, 0.476, 0.9996], ["Si", 0.4937, 0.247, 0.9947], ["Ge", 0.7239, 0.0433, 0.0061], ["Si", 0.4913, 0.7539, 0.9976], ["Ge", 0.7797, 0.4794, 0.0008], ["O", 0.2719, 0.1973, 0.7386], ["Ge", 0.8018, 0.5058, 0.5554], ["Ge", 0.0076, 0.3243, 0.6827], ["Ge", 0.414, 0.8289, 0.4625], ["O", 0.047, 0.3658, 0.9596], ["O", 0.9963, 0.6092, 0.6282], ["O", 0.543, 0.6747, 0.9633], ["Ge", 0.4025, 0.1253, 0.7198], ["Ge", 0.2612, 0.9681, 0.6613], ["O", 0.9208, 0.9002, 0.7339], ["O", 0.3618, 0.4153, 0.8819], ["O", 0.8812, 0.3923, 0.7704], ["O", 0.505, 0.3952, 0.5771], ["O", 0.6139, 0.3531, 0.652], ["Ge", 0.5894, 0.8967, 0.8597], ["Ge", 0.1757, 0.9365, 0.5763], ["Ge", 0.3757, 0.3995, 0.4641], ["O", 0.0474, 0.5459, 0.9057], ["O", 0.003, 0.1337, 0.9669], ["Ca", 0.7918, 0.4728, 0.4652], ["O", 0.2095, 0.7843, 0.582], ["O", 0.3204, 0.2759, 0.4361], ["Ge", 0.9457, 0.4518, 0.9313], ["O", 0.1363, 0.1265, 0.4136], ["O", 0.5595, 0.1544, 0.6043], ["O", 0.8231, 0.5319, 0.9523], ["O", 0.4892, 0.8582, 0.5958], ["O", 0.8601, 0.1767, 0.8226], ["Ge", 0.0803, 0.5971, 0.6708], ["Ge", 0.7914, 0.309, 0.8026], ["O", 0.7686, 0.014, 0.9566], ["Ge", 0.7339, 0.6888, 0.8291], ["O", 0.504, 0.2452, 0.7177], ["Ge", 0.4478, 0.3009, 0.9001], ["O", 0.7375, 0.3993, 0.8409], ["Ge", 0.5544, 0.592, 0.7623], ["Ge", 0.9211, 0.0161, 0.9441], ["O", 0.0133, 0.4798, 0.7062], ["O", 0.804, 0.7862, 0.6496], ["O", 0.2753, 0.8018, 0.4394], ["O", 0.9316, 0.0429, 0.8935], ["O", 0.8433, 0.9205, 0.5097], ["O", 0.9787, 0.6354, 0.7709], ["O", 0.2073, 0.4785, 0.5866], ["Ge", 0.4128, 0.061, 0.9157], ["O", 0.6381, 0.7428, 0.8666], ["O", 0.2829, 0.5462, 0.9505], ["Ge", 0.4408, 0.9261, 0.5519], ["O", 0.9742, 0.4968, 0.4401], ["O", 0.6703, 0.4851, 0.5235], ["O", 0.2688, 0.5011, 0.4756], ["Ge", 0.8856, 0.7171, 0.6114], ["O", 0.7973, 0.3936, 0.5924], ["Ge", 0.2842, 0.6224, 0.5654], ["Ca", 0.474, 0.5899, 0.9093], ["O", 0.0206, 0.2167, 0.7207], ["O", 0.875, 0.6381, 0.8469], ["Ge", 0.1344, 0.1229, 0.7382], ["O", 0.4103, 0.3724, 0.9834], ["O", 0.5879, 0.3899, 0.9074], ["Ca", 0.2934, 0.4827, 0.8218], ["O", 0.5683, 0.0075, 0.5372], ["O", 0.1034, 0.0641, 0.7845], ["O", 0.1624, 0.0018, 0.6246], ["Ge", 0.1556, 0.6252, 0.9336], ["O", 0.6957, 0.1795, 0.8861], ["O", 0.3087, 0.0112, 0.5585], ["O", 0.33, 0.8269, 0.6637], ["O", 0.5001, 0.4625, 0.4363], ["O", 0.5067, 0.9068, 0.8165], ["O", 0.1651, 0.8237, 0.7641], ["Ge", 0.5735, 0.3599, 0.5328], ["O", 0.7768, 0.2924, 0.4414], ["O", 0.8082, 0.7782, 0.4417], ["O", 0.6583, 0.9376, 0.7436], ["O", 0.7343, 0.7032, 0.7227], ["O", 0.3833, 0.6242, 0.6096], ["O", 0.4619, 0.2015, 0.9434], ["Ge", 0.4351, 0.7553, 0.6308], ["O", 0.3655, 0.3217, 0.6398], ["O", 0.4857, 0.7342, 0.7552], ["O", 0.849, 0.3279, 0.9944], ["O", 0.9626, 0.9772, 0.44], ["Ge", 0.5218, 0.8896, 0.7662], ["O", 0.2043, 0.7534, 0.9077], ["O", 0.1434, 0.4274, 0.7815], ["O", 0.9494, 0.8368, 0.5864], ["Ge", 0.0132, 0.4786, 0.7623], ["O", 0.0567, 0.0105, 0.5508], ["O", 0.3677, 0.0805, 0.6725], ["O", 0.1429, 0.6492, 0.834], ["Ge", 0.9967, 0.6946, 0.8188], ["O", 0.4111, 0.162, 0.8753], ["Ge", 0.1339, 0.9203, 0.8044], ["Ge", 0.7596, 0.4031, 0.6415], ["Ge", 0.9234, 0.8529, 0.4705], ["Ge", 0.2509, 0.7462, 0.8587], ["O", 0.5514, 0.7156, 0.6643], ["Ge", 0.8108, 0.0923, 0.8638], ["Ge", 0.5078, 0.301, 0.6178], ["O", 0.0832, 0.6645, 0.9768], ["O", 0.4612, 0.3242, 0.4998], ["Ge", 0.7806, 0.8349, 0.7469], ["O", 0.605, 0.144, 0.9932], ["O", 0.86, 0.3072, 0.6671], ["O", 0.7809, 0.8002, 0.7961], ["O", 0.6162, 0.4921, 0.7261], ["O", 0.6765, 0.2385, 0.5353], ["O", 0.6491, 0.5852, 0.8029], ["O", 0.0352, 0.7598, 0.4845], ["Ge", 0.2396, 0.4168, 0.6311], ["O", 0.9124, 0.5017, 0.5212], ["O", 0.6261, 0.1195, 0.4129], ["Ge", 0.9059, 0.9565, 0.5549], ["O", 0.4116, 0.8266, 0.5126], ["O", 0.797, 0.0514, 0.5777], ["O", 0.4566, 0.4602, 0.7758], ["O", 0.6595, 0.2708, 0.7765], ["O", 0.6718, 0.6032, 0.4118], ["O", 0.7832, 0.6445, 0.5803], ["O", 0.0791, 0.7436, 0.689], ["O", 0.3935, 0.8582, 0.9846], ["Ge", 0.7028, 0.6852, 0.6724], ["Ge", 0.5586, 0.3576, 0.7486], ["O", 0.2856, 0.0253, 0.9434], ["O", 0.1384, 0.6302, 0.4074], ["O", 0.5052, 0.707, 0.4486], ["O", 0.5003, 0.9348, 0.9006], ["O", 0.4148, 0.9918, 0.7478], ["O", 0.119, 0.3166, 0.6479], ["O", 0.8738, 0.3394, 0.9037], ["O", 0.7739, 0.5486, 0.6607], ["O", 0.0008, 0.8548, 0.8232], ["Ca", 0.088, 0.5701, 0.4926], ["Ge", 0.0685, 0.8491, 0.7248], ["O", 0.4682, 0.9641, 0.4419], ["Ge", 0.7248, 0.3357, 0.8872], ["O", 0.9693, 0.8704, 0.9603], ["O", 0.7288, 0.9647, 0.8508], ["O", 0.2471, 0.8966, 0.8393], ["Ge", 0.6539, 0.1103, 0.5645], ["O", 0.2237, 0.5349, 0.6675], ["O", 0.3789, 0.6606, 0.8534], ["O", 0.147, 0.9857, 0.7052]]}, "structure_after_r2scan": {"lattice_angstrom": [[10.99, 0.0, 0.0], [0.0, 10.99, 0.0], [0.0, 0.0, 34.397]], "sites_fractional": [["Si", 0.0152, 0.0252, 0.4018], ["Si", 0.2297, 0.2185, 0.3993], ["Si", 0.0219, 0.525, 0.3989], ["Si", 0.2237, 0.7341, 0.3976], ["Si", 0.5177, 0.0123, 0.4023], ["Si", 0.72, 0.2216, 0.4056], ["Si", 0.5092, 0.5886, 0.4167], ["Si", 0.7454, 0.7201, 0.3999], ["Ge", 0.1231, 0.3696, 0.3628], ["Si", 0.3757, 0.1169, 0.3614], ["Ge", 0.1148, 0.8784, 0.36], ["Si", 0.3815, 0.6319, 0.3618], ["Ge", 0.633, 0.3556, 0.3578], ["Si", 0.8705, 0.131, 0.3617], ["Ge", 0.6259, 0.8668, 0.3639], ["Si", 0.8835, 0.6255, 0.358], ["Si", 0.9968, 0.2508, 0.3204], ["Ge", 0.2506, 0.9979, 0.3194], ["Si", 0.9986, 0.7517, 0.3181], ["Ge", 0.2537, 0.4979, 0.3217], ["Si", 0.4925, 0.2447, 0.3197], ["Ge", 0.7511, 0.9981, 0.3211], ["Si", 0.5008, 0.7519, 0.3201], ["Ge", 0.7512, 0.4996, 0.3199], ["Si", 0.1236, 0.1264, 0.2796], ["Si", 0.3764, 0.3736, 0.2796], ["Si", 0.1236, 0.6264, 0.2796], ["Si", 0.3764, 0.8736, 0.2796], ["Si", 0.6236, 0.1264, 0.2796], ["Si", 0.8764, 0.3736, 0.2796], ["Si", 0.6236, 0.6264, 0.2796], ["Si", 0.8764, 0.8736, 0.2796], ["Si", 0.9986, 0.0014, 0.2405], ["Si", 0.2514, 0.2486, 0.2405], ["Si", 0.9986, 0.5014, 0.2405], ["Si", 0.2514, 0.7486, 0.2405], ["Si", 0.4986, 0.0014, 0.2405], ["Si", 0.7514, 0.2486, 0.2405], ["Si", 0.4986, 0.5014, 0.2405], ["Si", 0.7514, 0.7486, 0.2405], ["Ge", 0.1236, 0.3736, 0.2006], ["Si", 0.3764, 0.1264, 0.2006], ["Ge", 0.1236, 0.8736, 0.2006], ["Si", 0.3764, 0.6264, 0.2006], ["Ge", 0.6236, 0.3736, 0.2006], ["Si", 0.8764, 0.1264, 0.2006], ["Ge", 0.6236, 0.8736, 0.2006], ["Si", 0.8764, 0.6264, 0.2006], ["Si", 0.9986, 0.2486, 0.1598], ["Ge", 0.2514, 0.0014, 0.1598], ["Si", 0.9986, 0.7486, 0.1598], ["Ge", 0.2514, 0.5014, 0.1598], ["Si", 0.4986, 0.2486, 0.1598], ["Ge", 0.7514, 0.0014, 0.1598], ["Si", 0.4986, 0.7486, 0.1598], ["Ge", 0.7514, 0.5014, 0.1598], ["Si", 0.1236, 0.1264, 0.1198], ["Si", 0.3764, 0.3736, 0.1198], ["Si", 0.1236, 0.6264, 0.1198], ["Si", 0.3764, 0.8736, 0.1198], ["Si", 0.6236, 0.1264, 0.1198], ["Si", 0.8764, 0.3736, 0.1198], ["Si", 0.6236, 0.6264, 0.1198], ["Si", 0.8764, 0.8736, 0.1198], ["Si", 0.9974, 0.0036, 0.0808], ["Si", 0.2485, 0.2479, 0.0801], ["Si", 0.0043, 0.5019, 0.0781], ["Si", 0.2492, 0.7487, 0.0802], ["Si", 0.4993, 0.9991, 0.0802], ["Si", 0.7474, 0.2551, 0.0816], ["Si", 0.4992, 0.5037, 0.0815], ["Si", 0.749, 0.7516, 0.08], ["Ge", 0.124, 0.3623, 0.0361], ["Si", 0.376, 0.1273, 0.0408], ["Ge", 0.124, 0.8792, 0.0401], ["Si", 0.3805, 0.6283, 0.0418], ["Ge", 0.6128, 0.3735, 0.0403], ["Si", 0.8802, 0.139, 0.0439], ["Ge", 0.6206, 0.8718, 0.0383], ["Si", 0.8784, 0.6363, 0.0395], ["Si", 0.9785, 0.2598, 0.9923], ["Ge", 0.28, 0.9776, 0.9987], ["Si", 0.9982, 0.769, 0.9982], ["Ge", 0.2932, 0.4715, 0.0007], ["Si", 0.491, 0.2445, 0.998], ["Ge", 0.7196, 0.0458, 0.0066], ["Si", 0.4842, 0.7555, 0.9982], ["Ge", 0.7739, 0.4777, 0.003], ["O", 0.2319, 0.1734, 0.7407], ["Ge", 0.782, 0.4834, 0.5557], ["Ge", 0.9713, 0.3001, 0.6849], ["Ge", 0.4027, 0.8207, 0.4614], ["O", 0.0372, 0.3573, 0.9579], ["O", 0.9593, 0.5845, 0.6302], ["O", 0.5305, 0.6788, 0.9621], ["Ge", 0.3653, 0.1043, 0.7232], ["Ge", 0.2292, 0.9438, 0.6638], ["O", 0.8847, 0.8773, 0.7345], ["O", 0.344, 0.4021, 0.8861], ["O", 0.85, 0.3633, 0.7728], ["O", 0.4785, 0.3707, 0.5754], ["O", 0.5798, 0.3318, 0.651], ["Ge", 0.5662, 0.8843, 0.864], ["Ge", 0.1446, 0.912, 0.5789], ["Ge", 0.3629, 0.3918, 0.4631], ["O", 0.0308, 0.5443, 0.9083], ["O", 0.0011, 0.1298, 0.9667], ["Ca", 0.7785, 0.4691, 0.464], ["O", 0.1779, 0.7602, 0.5873], ["O", 0.3021, 0.2694, 0.4367], ["Ge", 0.9296, 0.4451, 0.9333], ["O", 0.1251, 0.1197, 0.4134], ["O", 0.5277, 0.1305, 0.6051], ["O", 0.8074, 0.5284, 0.953], ["O", 0.458, 0.829, 0.5961], ["O", 0.8245, 0.1492, 0.8242], ["Ge", 0.0443, 0.5706, 0.6727], ["Ge", 0.7565, 0.2816, 0.8047], ["O", 0.766, 0.0064, 0.9578], ["Ge", 0.7022, 0.6728, 0.8312], ["O", 0.4613, 0.2287, 0.7211], ["Ge", 0.4287, 0.2892, 0.9059], ["O", 0.6958, 0.3699, 0.8419], ["Ge", 0.5176, 0.5723, 0.7678], ["Ge", 0.9191, 0.009, 0.9466], ["O", 0.9807, 0.4543, 0.7091], ["O", 0.7658, 0.7617, 0.65], ["O", 0.2639, 0.8014, 0.4379], ["O", 0.9237, 0.0319, 0.895], ["O", 0.8225, 0.9049, 0.5089], ["O", 0.9433, 0.6087, 0.7754], ["O", 0.1678, 0.4552, 0.5885], ["Ge", 0.39, 0.05, 0.9196], ["O", 0.6023, 0.7257, 0.8674], ["O", 0.2744, 0.5407, 0.9515], ["Ge", 0.4107, 0.8996, 0.5525], ["O", 0.9626, 0.4911, 0.4397], ["O", 0.6542, 0.4586, 0.5233], ["O", 0.2598, 0.4948, 0.4772], ["Ge", 0.8502, 0.6933, 0.6126], ["O", 0.7728, 0.3717, 0.5931], ["Ge", 0.2416, 0.6003, 0.5683], ["Ca", 0.4574, 0.5791, 0.9124], ["O", 0.9811, 0.1894, 0.7218], ["O", 0.8408, 0.6204, 0.8501], ["Ge", 0.0954, 0.0972, 0.7399], ["O", 0.4116, 0.37, 0.982], ["O", 0.5708, 0.3769, 0.9111], ["Ca", 0.2604, 0.4562, 0.8281], ["O", 0.5373, 0.9834, 0.5386], ["O", 0.0652, 0.0386, 0.7861], ["O", 0.1318, 0.9789, 0.6269], ["Ge", 0.1431, 0.6164, 0.9363], ["O", 0.6855, 0.1649, 0.893], ["O", 0.2782, 0.9827, 0.5607], ["O", 0.3002, 0.8035, 0.6652], ["O", 0.487, 0.4558, 0.4358], ["O", 0.4889, 0.9079, 0.8199], ["O", 0.1273, 0.7983, 0.7652], ["Ge", 0.5544, 0.3359, 0.5319], ["O", 0.7664, 0.2858, 0.4432], ["O", 0.7979, 0.7644, 0.4418], ["O", 0.6219, 0.9169, 0.7438], ["O", 0.6998, 0.6822, 0.724], ["O", 0.3491, 0.5974, 0.6103], ["O", 0.4426, 0.1863, 0.9475], ["Ge", 0.4005, 0.7293, 0.6314], ["O", 0.332, 0.2972, 0.6382], ["O", 0.4531, 0.7172, 0.7622], ["O", 0.8432, 0.3292, 0.9925], ["O", 0.9533, 0.9673, 0.4402], ["Ge", 0.4909, 0.8743, 0.7705], ["O", 0.1909, 0.7426, 0.9086], ["O", 0.1119, 0.4054, 0.7848], ["O", 0.9166, 0.8103, 0.5869], ["Ge", 0.9797, 0.453, 0.7661], ["O", 0.0267, 0.9876, 0.554], ["O", 0.3345, 0.0566, 0.6758], ["O", 0.1154, 0.6283, 0.8365], ["Ge", 0.9673, 0.6696, 0.823], ["O", 0.3923, 0.1518, 0.8793], ["Ge", 0.0996, 0.8954, 0.8057], ["Ge", 0.7266, 0.3813, 0.6416], ["Ge", 0.9105, 0.8425, 0.4699], ["Ge", 0.2278, 0.7266, 0.8595], ["O", 0.5155, 0.6876, 0.6651], ["Ge", 0.7929, 0.0734, 0.8692], ["Ge", 0.4753, 0.2785, 0.6165], ["O", 0.0787, 0.6577, 0.9802], ["O", 0.4461, 0.3071, 0.4975], ["Ge", 0.7439, 0.8145, 0.7482], ["O", 0.6116, 0.1562, 0.9906], ["O", 0.8246, 0.2857, 0.6682], ["O", 0.7405, 0.7869, 0.7979], ["O", 0.5711, 0.4759, 0.7292], ["O", 0.6519, 0.2111, 0.5367], ["O", 0.6258, 0.5637, 0.8044], ["O", 0.0207, 0.7518, 0.4871], ["Ge", 0.204, 0.3914, 0.6325], ["O", 0.8961, 0.4913, 0.5227], ["O", 0.62, 0.1142, 0.4137], ["Ge", 0.8763, 0.9322, 0.5556], ["O", 0.3849, 0.8079, 0.5115], ["O", 0.7645, 0.021, 0.5794], ["O", 0.4241, 0.4383, 0.782], ["O", 0.6281, 0.2481, 0.7759], ["O", 0.6596, 0.5968, 0.4106], ["O", 0.7492, 0.6179, 0.5819], ["O", 0.0447, 0.7175, 0.6906], ["O", 0.3894, 0.8641, 0.9858], ["Ge", 0.6671, 0.6607, 0.674], ["Ge", 0.5215, 0.3387, 0.7519], ["O", 0.2605, 0.0169, 0.9464], ["O", 0.1295, 0.6256, 0.4089], ["O", 0.493, 0.6977, 0.4484], ["O", 0.4737, 0.9216, 0.9035], ["O", 0.3794, 0.9721, 0.7517], ["O", 0.0851, 0.2916, 0.6506], ["O", 0.8586, 0.3478, 0.8997], ["O", 0.7376, 0.5231, 0.6636], ["O", 0.9682, 0.83, 0.8255], ["Ca", 0.0749, 0.5602, 0.4914], ["Ge", 0.0317, 0.8241, 0.7261], ["O", 0.4642, 0.9562, 0.4433], ["Ge", 0.7062, 0.3224, 0.8905], ["O", 0.9678, 0.8625, 0.9619], ["O", 0.7128, 0.94, 0.8607], ["O", 0.2197, 0.874, 0.8378], ["Ge", 0.624, 0.0847, 0.5658], ["O", 0.1885, 0.5095, 0.6688], ["O", 0.3528, 0.6378, 0.8529], ["O", 0.1118, 0.9604, 0.7066]]}, "definitions": "The barrier for holes is the channel's valence edge less the insulator's, and that for electrons is the insulator's conduction edge less the channel's. By our own rule, the glass's valence edge passes over one filled level for every 20 anions, which in oxides usually puts it 0.2 to 0.7 eV under the highest, and with nitrogen can put it further. Its conduction edge passes over up to as many empty levels that are spread over fewer than ten atoms.", "notes_on_the_results": {"why_null": "Most of this design's stacks have no gap, so charge can cross their interfaces and pin the line-up. The mean barriers are left null, as are those of each stack with no gap."}, "run_times": ["r²SCAN and HSE06 on the channel's crystal in our DFT code (8 atoms): 120 s on 16 vCPUs (Intel Xeon).", "melt, quench and vibrations of the glass with PET-MAD, 6 runs (116 atoms): 1,270 to 2,792 s each on 4 vCPUs (AMD EPYC, Intel Xeon).", "r²SCAN relaxation of the glass in our DFT code, 6 runs (116 atoms): 188 to 1,297 s each on 16 vCPUs (AMD EPYC, Intel Xeon).", "levels of the glass in our DFT code, once with HSE06 and twice with dielectric-dependent PBE0, 6 runs (116 atoms): 676 to 1,976 s each on 16 vCPUs (AMD EPYC, Intel Xeon).", "melt and quench of the insulator on the channel with PET-MAD, 10 runs (232 atoms): 1,147 to 1,964 s each on 16 vCPUs (AMD EPYC).", "r²SCAN relaxation of the stack in our DFT code, 10 runs (232 atoms): 251 to 409 s each on 16 vCPUs (AMD EPYC, Intel Xeon)."]}